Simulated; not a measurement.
{"formula": "KInBr4", "space_group": "Pnna", "property": "spin–orbit splittings at the band edges", "method": {"name": "r²SCAN with spin–orbit coupling", "program": "dft", "known_error": "In our tests on 11 semiconductors with no atom heavier than tellurium, r²SCAN's split-off energies were typically 5% under the measured ones (in Carrier and Wei, arXiv:cond-mat/0403409), while its gaps are usually too narrow, and its spin splittings have had only one test against measurement (Sakano et al., arXiv:1205.3005)."}, "notes": ["The bands, and so the gap, were made self-consistent with spin–orbit coupling, with no atom moved.", "The crystal has an inversion, which with time reversal keeps every level twofold, so no band's spins are split.", "The remaining notes are on the crystal's structure and ground state.", "The gap of a halide in r²SCAN+rVV10 is typically 25 to 35% too narrow, by our tests."], "values": {"r²SCAN_gap_without_the_coupling_eV": 3.41, "r²SCAN_gap_with_the_coupling_eV": 3.28, "valence_top_at": "Γ", "conduction_bottom_at": "Γ", "valence_spin_splitting_meV": 0, "valence_spin_splitting_coefficient_α_eV_Å": 0, "conduction_spin_splitting_meV": 0, "conduction_spin_splitting_coefficient_α_eV_Å": 0}, "structure": {"cell": {"a": 7.864, "b": 10.199, "c": 10.325}, "sites": [["K", "4d", 0.177, 0.25, 0.25], ["In", "4c", 0.25, 0, 0.6793], ["Br", "8e", 0.0049, 0.546, 0.3208], ["Br", "8e", 0.1521, 0.6923, 0.9549]], "relaxed_in": "r²SCAN+rVV10", "starting_structure": "a measured one from the Crystallography Open Database"}, "ground_state": {"method": "r²SCAN+rVV10", "program": "dft", "energy_above_hull_meV_per_atom": 0, "magnetic_order": "none"}, "notes_on_the_results": {"notes": ["Without the coupling, neither edge is a threefold level that lies clear of the other bands, so no split-off energy is given."]}, "run_times": {"this_property": ["r²SCAN single point (24 atoms, 3×3×3 k-mesh): 20 s on 4 vCPUs (AMD EPYC).", "r²SCAN single point (24 atoms, 54 k-points): 12 s on 16 vCPUs (AMD EPYC).", "r²SCAN single point with band energies (24 atoms, 3×3×3 k-mesh, bands at 47 k-points): 15 s on 16 vCPUs (AMD EPYC).", "r²SCAN single point with band energies (24 atoms, 3×3×3 k-mesh, bands at 4 k-points): 34 s on 4 vCPUs (AMD EPYC).", "r²SCAN+SOC single point with band energies (24 atoms, 3×3×3 k-mesh, with a search for the band edges over many further k-points): 29 s on 16 vCPUs (AMD EPYC).", "Together these used 19 vCPU-minutes."]}}